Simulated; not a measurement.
{"formula": "CuPtF6", "space_group": "P-1", "property": "lattice thermal conductivity", "of": {"temperature_K": 600}, "method": {"name": "the phonons' Boltzmann equation with three-phonon, four-phonon and isotope scattering but none by spins, and wave-like tunnelling between branches, on forces from r²SCAN", "program": "The DFT code, phono3py 4.13 and FourPhonon 1.3, with our own scripts for the force constants", "known_error": "In our test of r²SCAN near 300 K on 7 crystals with such strongly damped phonons, it was typically a factor of 1.4 from the measured value, and mostly too low. None of those was a metal or a magnet, or held hydrogen."}, "notes": ["The conductivity is a mean over directions, for the perfect lattice as it is at 0 K, whether or not that survives to this temperature.", "The force constants were fitted to the forces in 142 randomly displaced supercells, with Born charges found by perturbation theory with PBEsol+U, on the crystal as relaxed in that, with a U of 7 eV on Cu.", "The forces are those of the ferromagnetic state that was calculated, at 0 K. Heat that the spins carry is left out, and so is their scattering of phonons. That scattering would lower the lattice's part, above all where the spins are disordered. In our test at 300 K, MnF₂, MnO and MnTe, and NiO and Fe₂O₃ with a U, came out at 0.7 to 1.4 times their measured conductivities, but Cr₂O₃ at 3.4 times.", "The strongest bonds set the cubic forces' share, which says little of a loosely held atom.", "The carriers' medians are weighted by the heat that each mode carries, and that of the free path needn't be the product of the other two. These medians follow whichever modes still carry the heat, so more scattering can raise them.", "Branches are counted from the lowest at each wavevector.", "The phonons' mesh has 405 wavevectors, and a listed mode's share of the heat is that of all its equivalent wavevectors together. The modes nearest Γ also stand for the longer waves that the mesh misses, so their shares, and those of the lowest frequencies, depend on the mesh. The four-phonon rates are sampled at random, so the lifetime and share of a mode that is scattered mostly that way can be far off.", "Tunnelling between branches is in the conductivity, and is left out of the shares of the heat and of the medians.", "The grains' walls are taken to scatter every phonon. The values by axis within one grain have the bulk crystal's tunnelling.", "An element's sites are numbered in the order in which the structure lists them.", "The heat capacity and the diffusivity too are the vibrations' alone.", "Wavevectors q are in the reciprocal axes of the conventional cell.", "The values leave out spin–orbit coupling.", "The remaining notes are on the crystal's structure and ground state.", "r²SCAN can choose the wrong magnetic order, or give one to a crystal that really has none."], "caution": "Some of these results are doubtful; see the notes after them.", "structure": {"cell": {"a": 4.939, "b": 4.906, "c": 9.615, "alpha": 75.77, "beta": 75.9, "gamma": 60.15}, "sites": [["Cu", "1a", 0, 0, 0], ["Cu", "1h", 0.5, 0.5, 0.5], ["Pt", "2i", 0.2173, 0.2725, 0.2502], ["F", "2i", 0.053, 0.357, 0.8754], ["F", "2i", 0.1521, 0.7593, 0.6253], ["F", "2i", 0.1944, 0.5432, 0.3732], ["F", "2i", 0.2517, -0.0118, 0.1264], ["F", "2i", 0.4204, 0.7032, 0.8703], ["F", "2i", 0.4905, 0.9057, 0.3727]], "relaxed_in": "r²SCAN", "starting_structure": "a measured one from the Crystallography Open Database"}, "values": {"conductivity_W_per_m_K": 1.8, "conductivity_by_axis_W_per_m_K": {"a": 1.7, "b": 1.7, "c": 1.9}, "principal_conductivities_W_per_m_K": [1.7, 1.7, 1.9], "isotopically_pure_conductivity_W_per_m_K": 1.8, "conductivity_in_100_nm_grains_W_per_m_K": 1.6, "conductivity_by_axis_within_one_100_nm_grain_W_per_m_K": {"a": 1.6, "b": 1.6, "c": 1.7}, "frequency_below_which_heat_is_carried_in_100_nm_grains_cm-1": {"50%": 55, "90%": 171}, "percent_of_heat_by_the_lowest_three_branches_in_100_nm_grains": 64, "lattice_thermal_diffusivity_mm2_per_s": 0.54, "isochoric_heat_capacity_MJ_per_m3_K": 3.24, "heat_carriers": {"median_free_path_nm": 5.9, "median_speed_km_per_s": 1.9, "median_lifetime_ps": 2.8, "percent_of_heat_capacity_that_carries_half_the_heat": 1.6}, "frequency_below_which_heat_is_carried_cm-1": {"50%": 51, "90%": 158}, "percent_of_heat_by_frequency_cm-1": {"0 to 25": 18, "25 to 50": 31, "50 to 75": 24, "75 to 100": 11, "100 to 125": 3, "125 to 150": 2, "150 to 175": 3, "175 to 200": 2, "200 to 225": 1, "over 225": 5}, "percent_of_heat_by_branch": {"1": 18, "2": 30, "3": 19, "4": 7, "5": 6, "6": 4, "7 to 48": 15}, "modes_that_carry_the_most_heat": [{"branch": 2, "at": "q = (1/9, 0, 0)", "equivalent_wavevectors": 2, "frequency_cm-1": 18, "speed_km_per_s": 2.8, "lifetime_ps": 25, "percent_of_heat": 3.3}, {"branch": 3, "at": "q = (1/9, 1/9, 0)", "equivalent_wavevectors": 2, "frequency_cm-1": 28, "speed_km_per_s": 3.1, "lifetime_ps": 14, "percent_of_heat": 2.2}, {"branch": 3, "at": "q = (0, 0, 1/5)", "equivalent_wavevectors": 2, "frequency_cm-1": 28, "speed_km_per_s": 3.9, "lifetime_ps": 9.8, "percent_of_heat": 2.1}, {"branch": 2, "at": "q = (0, 1/9, 0)", "equivalent_wavevectors": 2, "frequency_cm-1": 17, "speed_km_per_s": 2.4, "lifetime_ps": 17, "percent_of_heat": 1.7}, {"branch": 2, "at": "q = (0, 0, 1/5)", "equivalent_wavevectors": 2, "frequency_cm-1": 18, "speed_km_per_s": 2.9, "lifetime_ps": 13, "percent_of_heat": 1.6}, {"branch": 3, "at": "q = (1/9, 0, 0)", "equivalent_wavevectors": 2, "frequency_cm-1": 32, "speed_km_per_s": 4.0, "lifetime_ps": 5.3, "percent_of_heat": 1.4}, {"branch": 2, "at": "q = (1/9, 0, 1/5)", "equivalent_wavevectors": 2, "frequency_cm-1": 20, "speed_km_per_s": 2.7, "lifetime_ps": 12, "percent_of_heat": 1.3}, {"branch": 2, "at": "q = (1/9, 1/9, 0)", "equivalent_wavevectors": 2, "frequency_cm-1": 23, "speed_km_per_s": 2.6, "lifetime_ps": 9.4, "percent_of_heat": 1.1}], "heat_capacity_weighted_anharmonic_linewidth_percent_of_frequency": 7.7, "cubic_forces_at_classical_thermal_displacements_percent_of_harmonic": 25, "four_phonon_percent_of_heat_carrying_phonons_scattering": 17, "tunnelling_percent_of_conductivity": 32}, "ground_state": {"method": "r²SCAN", "program": "dft", "energy_above_hull_meV_per_atom": 0, "magnetic_order": "ferromagnetic", "kind_of_order_is_decided_in_this_method": false}, "notes_on_the_results": {"notes": ["The direction of the lowest principal value lies 8° from the normal to a and c.", "The conductivity would be 15% higher without four-phonon scattering, and 1% lower in the relaxation-time approximation.", "Our own correction for the longest sound waves, which phono3py's mesh samples poorly, gives 8% of the conductivity.", "Tunnelling isn't calculated again for the mean values without four-phonon scattering, with one isotope of each element and in grains, but is held at 0.56 W/(m K).", "By the fitted force constants, the lowest optical mode at Γ is 45 cm⁻¹, moving the atoms mostly along b, with 65% of its kinetic energy on Pt and 35% on F; and the lowest mode of the waves that double the cell, at q = (0, 0, 1/2), is 22 cm⁻¹, moving the atoms mostly along b, with 56% of its kinetic energy on Pt, 33% on F and 11% on Cu (11% on Cu1). Under 40 cm⁻¹ the fit can be off by tens of cm⁻¹, and can hide a weak instability. But a separate calculation by frozen waves gave 33 cm⁻¹ for the lowest optical mode at Γ. So at least one of the two calculations is off there, and the conductivity may be too.", "At 600 K its phonons are strongly damped. Heat then also shifts their frequencies, which is left out, and can change the value by a third or more.", "A separate calculation of its harmonic spectrum, by frozen waves, found no imaginary mode at its own wavevectors.", "The remaining notes are on the crystal's structure and ground state.", "The magnetic order is undecided, since the lowest states are too close to rank with confidence.", "Without a U, the gap in r²SCAN of a compound with moments on an open d shell can be several times too narrow."]}, "run_times": {"this_property": ["Drawing of randomly displaced supercells: 3 s on 4 vCPUs (AMD EPYC).", "r²SCAN single point, 146 runs (spin-polarised): from 16 s (48 atoms, 2×2×2 k-mesh) to 2.1 min (80 atoms, 18 k-points) on 16 vCPUs (AMD EPYC), summing to 88 min.", "PBEsol+U single point, 4 runs (16 atoms, spin-polarised): from 10 s (32 k-points, light settings) to 20 s (60 k-points) on 4 vCPUs (AMD EPYC), summing to 58 s.", "PBEsol+U single point (16 atoms, 224 k-points, spin-polarised): 27 s on 16 vCPUs (AMD EPYC).", "PBEsol+U search for the lowest filling of the orbitals, 2 runs (16 atoms, 18 k-points, spin-polarised, light settings): 10 to 37 s each on 4 vCPUs (AMD EPYC).", "PBEsol+U relaxation (16 atoms, 60 k-points, spin-polarised, 11 steps): 26 s on 16 vCPUs (AMD EPYC).", "PBEsol+U single point with band energies, 3 runs (16 atoms, 224 k-points, spin-polarised): from 18 s (bands at 30 k-points) to 31 s (bands at 213 k-points) on 16 vCPUs (AMD EPYC), summing to 73 s.", "PBEsol+U DFPT permittivity and Born charges with their ground state (16 atoms, 140 k-points, 320-point k-mesh for the field's response in a reduced basis, spin-polarised): 8.2 min on 16 vCPUs (AMD EPYC).", "phono3py and FourPhonon, phonon Boltzmann transport with three-phonon scattering and randomly sampled four-phonon processes, after a fit of force constants to given forces (16 atoms, 405 three-phonon q-points): 14 min on 16 vCPUs (AMD EPYC).", "Together these used 30 vCPU-hours."]}}